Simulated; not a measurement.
{"formula": "BiSe2", "space_group": "C2/m", "property": "point defect", "of": {"defect": "Bi vacancy"}, "method": {"name": "HSE06 supercell at one k-point, with the atoms held where r²SCAN+rVV10 left them after a search in PBEsol, and corrected for its size", "program": "VASP 6.6.1, with our DFT code for the band gap and the permittivities, and pydefect 0.10.1 for the correction"}, "notes": ["Charges from +3 to −3 were calculated, in a supercell of 48 atoms whose images lie 11.5 Å apart. There, at one mean-value k-point, away from Γ, VASP relaxed 25 defect structures with PBEsol, and then, with r²SCAN+rVV10, the best at each charge that the defect held. A relaxation stops, often at its first step in the second functional, once it is predicted to gain under 4 meV more in the first or 8 meV in the second, and that gain is counted. One that runs out of steps may have up to 50 meV left. The size correction (after Kumagai and Oba) uses a static permittivity of 13 to 93 by axis.", "The remaining notes are on the crystal's structure and ground state.", "The ground state's two gaps alone don't show whether spin–orbit coupling has inverted the bands.", "Without spin–orbit coupling, the gap in r²SCAN+rVV10 of a compound of Pb, Bi or Po can be far wider than the real one, as it is in PbTe and Bi₂Te₃.", "With spin–orbit coupling a gap in r²SCAN+rVV10 is usually too narrow, unless the bands are inverted, so it needn't be nearer the real one than the gap without."], "caution": "Some of these results are doubtful; see the notes after them.", "structure": {"cell": {"a": 11.213, "b": 4.103, "c": 8.035, "beta": 107.4}, "sites": [["Bi", "4i", 0.1013, 0, 0.3275], ["Se", "4i", 0.351, 0, 0.3911], ["Se", "4i", 0.3903, 0, 0.9299]], "relaxed_in": "r²SCAN+rVV10", "starting_structure": "a calculated one from the Alexandria database"}, "values": {"host_band_gap_eV": 1.03}, "ground_state": {"method": "r²SCAN+rVV10", "program": "our DFT code", "energy_above_hull_meV_per_atom": 37, "magnetic_order": "none"}, "notes_on_the_results": {"notes": ["VASP then ran HSE06 on four of the defect's structures and on the perfect cell, with the atoms held. Those are the states that were stable in r²SCAN or might become so, and the hybrid hasn't tested any other charge. The valence-band top is the perfect cell's highest level, moved by r²SCAN's step from its k-point to the true top, and the gap of 1.0 eV is HSE06's by our DFT code. These values leave out spin–orbit coupling, which narrows the ground state's gap by 0.50 eV.", "As the Fermi level rises through the gap, the defect's charge seems to go from +1 to −3. (+1/−3) isn't settled: at a charge of −2, its hole might trap itself in so polar a crystal, and no distortion that would trap it was calculated. Whatever that state's energy, the charges −1 and −3 cross 0.49 eV above the valence-band top and 0.53 eV below the conduction-band bottom. The charge of +1 may not be stable at all, since the state at a charge of −2 may lie lower.", "Counting from the valence-band top, the study from r²SCAN+rVV10's energies, in the same gap, has (+1/−3) unsettled at 0.65 eV.", "At a charge of +1, one Se atom nearby moves 2.4 Å, into the empty site, and then has 4 Se at 2.53 to 2.94 Å. At a charge of −3, its 5 nearest Se (at first 2.69 to 2.98 Å away) move by up to 0.2 Å outwards and 0.6 Å inwards.", "At a charge of +3 at least one starting structure didn't settle, or rearranged the whole cell, and is left out.", "These further numbers aren't settled. By HSE06's own states, at +1, 0, −1 and −3, (+1/−3) lies 0.26 eV below the conduction-band bottom.", "At a charge of +1 it has in effect become Se on Bi's site beside a vacancy of Se. No barrier to that change was calculated, so a plain vacancy may persist, with other levels. Only the nearest neighbours are listed, so longer bonds may be left out.", "The study in r²SCAN has these doubts, which the hybrid hasn't tested. Two or more of the vacancy's holes can bond the anions around it in many ways, and the search began from few of those. In our tests on cations' vacancies a wider one lowered some states by over 1 eV, and changed the stable charges of 25 of 38, mostly by adding a positive one low in the gap. So at the charges that hold that many holes the energy may be too high, and a stable charge or a level may be missing or wrong.", "The remaining notes are on the crystal's structure and ground state.", "The crystal's relaxation moved far from the starting structure.", "The crystal's relaxation began in space group P-1 with 6 atoms in the primitive cell, and ended within 0.03 Å of the higher symmetry of space group C2/m.", "Another structure of this formula, one from the Materials Project in space group C2/m too but with its atoms arranged differently, lies 22 meV per atom below the crystal."], "on_the_method": {"known_error": "This sort of defect wasn't checked systematically, but donors' levels deeper than 0.1 eV were 0.3 eV from measured ones on average, and anion vacancies' 0.5 eV."}}, "run_times": {"this_property": ["Our DFT code, r²SCAN single point, 2 runs (6 atoms): 9 s (64 k-points) and 16 s (216 k-points) on 4 vCPUs (AMD EPYC).", "Our DFT code, r²SCAN single point with band energies (6 atoms, 160 k-points, bands at 371 k-points): 13 s on 16 vCPUs (AMD EPYC).", "Our DFT code, r²SCAN single point with band energies, 4 runs (6 atoms, 160 k-points): from 15 s (bands at 45 k-points) to 19 s (bands at 15 k-points) on 4 vCPUs (AMD EPYC), summing to 71 s.", "Our DFT code, HSE06 single point with band energies (6 atoms, 105 k-points, bands at 8 k-points): 3.0 min on 16 vCPUs (AMD EPYC).", "Our DFT code, r²SCAN single point with band energies (6 atoms, 120 k-points, bands at 4 k-points): 11 s on 4 vCPUs (AMD EPYC).", "Our DFT code, r²SCAN DFPT Γ-point phonons, permittivity and Born charges with their ground state (6 atoms, 160 k-points, 972-point k-mesh for the density and further k-points of its own for the field's response): 88 s on 16 vCPUs (AMD EPYC).", "pydefect, finite-size charge corrections, 35 runs: 2 to 4 s each on 4 vCPUs, summing to 96 s.", "Its runs, timed or not, include those on the perfect crystal, and the semilocal search for the defect's structures."]}}